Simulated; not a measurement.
{"formula": "Na2Se", "space_group": "Fm-3m", "property": "Bader charges", "method": {"name": "r²SCAN+rVV10, with Bader's analysis of the density", "program": "our DFT code", "known_error": "In our tests on over 100 crystals, our DFT code's and VASP's mean charges of an element differed by 0.01 e in the median, and by about 0.3 e at most, in perchlorates, where our DFT code's match a calculation with all the electrons."}, "notes": ["A Bader charge is not an oxidation state: in a salt it's usually smaller, and in an alloy it also counts how the atoms share the space.", "Our own script averages the atoms' charges, and gives any maximum of the density on a bond between two like atoms of a non-metal or metalloid to those atoms.", "The remaining notes are on the crystal's structure and ground state.", "The gap in r²SCAN+rVV10 is typically 20 to 30% too narrow, by our tests."], "caution": "The crystal's structure or ground state is in some doubt; see the notes after the results.", "values": {"mean_charges_e": {"Na": 0.82, "Se": -1.65}, "mean_basin_volumes_Å3": {"Na": 10.5, "Se": 55.6}}, "structure": {"cell": {"a": 6.751}, "sites": [["Na", "8c", 0.25, 0.25, 0.25], ["Se", "4a", 0, 0, 0]], "relaxed_in": "r²SCAN+rVV10", "starting_structure": "a measured one from the Crystallography Open Database"}, "ground_state": {"method": "r²SCAN+rVV10", "program": "our DFT code", "energy_above_hull_meV_per_atom": 0, "magnetic_order": "none"}, "notes_on_the_results": {"notes": ["The remaining notes are on the crystal's structure and ground state.", "Learned potentials relaxed some other structures of this formula and put them higher, and DFT didn't calculate them, so one may still be lower."]}, "run_times": {"this_property": ["Our DFT code, r²SCAN+rVV10 single point with Bader charges (3 atoms, 8×8×8 k-mesh): 4 s on 4 vCPUs (AMD EPYC)."]}}